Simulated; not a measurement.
{"formula": "RuP4", "space_group": "P-1", "property": "an insulator's quasiparticle gap, as photoemission measures it", "method": {"name": "G₀W₀, starting from the crystal as relaxed in r²SCAN", "program": "dft", "settings": {"start": "HSE06"}, "as_run": ["G₀W₀ from HSE06, by the DFT code, on the structure that r²SCAN relaxed in the DFT code, with the screening's full dependence on frequency and without spin–orbit coupling or phonons."], "by_quantity": ["band gap, least direct gap: G₀W₀ from HSE06"], "in_general": "One step of many-body perturbation theory corrects a starting functional's band edges for screened exchange and correlation. Excitons, phonons and spin–orbit coupling, which usually lower absorption edges, are left out. Started from r²SCAN it averaged 0.1 eV above 24 simple solids' measured gaps, and started from HSE06 0.3, scattering by 0.2. From r²SCAN, shallow filled d levels left gaps too narrow, by 1.4 eV in CuCl and 0.5 in ZnO, probably partly because our basis is incomplete. The DFT code calculates the quasiparticle levels. Our own scripts extrapolate them in plane waves and k-points, interpolate the corrections onto the crystal's denser bands, and for heavy atoms may estimate spin–orbit coupling from its effect in r²SCAN."}, "notes": ["G₀W₀ from HSE06, by the DFT code, on the structure that r²SCAN relaxed in the DFT code, with the screening's full dependence on frequency and without spin–orbit coupling or phonons."], "caution": "Some of these results are doubtful; see the notes after them.", "values": {"band_gap_by_G₀W₀_from_HSE06_in_eV": 1.85, "least_direct_gap_by_G₀W₀_from_HSE06_in_eV": 2.03, "excess_of_the_least_direct_gap_over_the_band_gap_by_G₀W₀_from_HSE06_in_eV": 0.18}, "structure": {"cell": {"a": 4.732, "b": 7.17, "c": 7.548, "alpha": 111.1, "beta": 90.37, "gamma": 100.52}, "sites": [["Ru", "1a", 0, 0, 0], ["Ru", "2i", 0.0587, 0.6265, 0.3291], ["P", "2i", 0.1787, 0.1616, 0.7849], ["P", "2i", 0.2059, 0.7042, 0.8759], ["P", "2i", 0.273, 0.4272, 0.4508], ["P", "2i", 0.3409, 0.914, 0.5625], ["P", "2i", 0.3912, 0.1691, 0.2316], ["P", "2i", 0.4016, 0.6317, 0.0993]], "relaxed_in": "r²SCAN", "starting_structure": "a measured one from the Crystallography Open Database"}, "notes_on_the_results": {"notes": ["Band gap by G₀W₀: 1.85 eV, indirect, from a point near k = (−0.23, 0.37, 0.23) to a point near k = (−0.18, 0.06, 0.36). At their nearest, the two edges' k-points lie 0.28 Å⁻¹ apart. The least direct gap is 2.03 eV, at a point near k = (−0.21, 0.31, 0.21). Here k is in the reciprocal axes of the conventional cell.", "In HSE06, G₀W₀'s two edge states lie 1.93 eV apart. With bare exact exchange in place of HSE06's exchange and correlation they would lie 7.4 eV apart, so screening takes back 5.5 eV. The quasiparticles' weights Z are 0.79 at the top and 0.79 at the bottom.", "Convergence: 32 k-points, with the screening and the empty bands cut off at 100 eV, give an unconverged 1.87 eV. Extrapolating the mesh, from 12 and 32 points, changes that by 0.00 eV. Extrapolating the basis, by runs with harder PAW files and cutoffs of up to 260 eV on a coarser mesh, from r²SCAN, and by a remainder that is fitted to higher cutoffs in small cells, changes it by −0.01 eV. An edge lies between the mesh's points, where the correction is interpolated. The numerical error is about ±0.08 eV, mostly from the basis.", "Spin–orbit coupling changes r²SCAN's gap by under 0.02 eV."], "on_the_method": {"caveats": ["An edge lies between the mesh's points, where the correction is interpolated. The numerical error is about ±0.08 eV, mostly from the basis."], "uncertainty_of_the_calculation": {"band gap": "0.08 eV"}}}, "run_times": {"this_calculation": ["G₀W₀@HSE06 quasiparticle energies with their ground state (15 atoms, 12 k-points, 586 bands, 100 eV screening cutoff): 54 s on 4 vCPUs (AMD EPYC).", "G₀W₀@HSE06 quasiparticle energies with their ground state (15 atoms, 32 k-points, 586 bands, 100 eV screening cutoff): 48 s on 16 vCPUs (AMD EPYC).", "G₀W₀@r²SCAN quasiparticle energies with their ground state, 3 runs (15 atoms, 2 k-points): from 11 s (586 bands, 100 eV screening cutoff) to 24 s (1,181 bands, 165 eV screening cutoff) on 4 vCPUs (AMD EPYC), summing to 52 s.", "G₀W₀@r²SCAN quasiparticle energies with their ground state (15 atoms, 2 k-points, 2,283 bands, 260 eV screening cutoff): 21 s on 16 vCPUs (AMD EPYC).", "r²SCAN single point with band energies, 2 runs (15 atoms, 45 k-points): 7 s (bands at 16 k-points) and 7 s (bands at 5 k-points) on 4 vCPUs (AMD EPYC).", "r²SCAN+SOC single point with band energies (15 atoms, 45 k-points, with a search for the band edges over many further k-points): 65 s on 16 vCPUs (AMD EPYC).", "Together these used 44 vCPU-minutes."]}}